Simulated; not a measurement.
{"formula": "Sn3TeSe8", "space_group": "R-3m", "property": "one free layer's structure and bands, and the energy to peel it off the crystal", "method": {"name": "r²SCAN+rVV10, with HSE06 for the gap that is marked so", "program": "dft", "known_error": "In our tests its exfoliation energies lay within the wide scatter of measurements for three crystals and 35% under the one measurement for a fourth, the gaps of 11 monolayers were on average a fifth narrower than tunnelling spectra give on a substrate (which itself narrows them), and the ionisation energies of three dichalcogenides were within 0.15 eV of the usual values on a substrate, so that with the narrow gaps their affinities came out 0.4 to 0.6 eV too large, while wide-gap BN's ionisation energy was 1.5 eV too small. Those tests were all without HSE06."}, "notes": ["The layer's other figures leave out spin–orbit coupling.", "The shortest contact between the crystal's layers is Se–Se.", "The layer was relaxed with about 14 Å of vacuum between its images, keeping its symmetry, and wasn't tested for distortions or unstable vibrations. Its cell is converged to about 0.3% by its stress, with any steps made between relaxations in fixed cells.", "The space group and the ground state are the bulk crystal's, as are the sizes of the errors in the later notes, though their warnings about the method hold for the layer too."], "caution": "Some of these results are doubtful; see the notes after them.", "values": {"exfoliation_energy_meV_per_Å2": 16.6, "exfoliation_energy_meV_per_atom": 71, "exfoliation_energy_from_a_better_stacking_meV_per_Å2": 17.6, "layer_band_gap_eV": 0.57, "layer_gap_is_direct": false, "layer_least_direct_gap_eV": 1.22, "layer_valence_top_at": "K", "layer_conduction_bottom_at": "Γ", "layer_band_gap_hse06_eV": 0.88, "layer_band_gap_with_spin_orbit_eV": 0.57, "layer_ionisation_energy_eV": 5.76, "layer_electron_affinity_eV": 5.19, "layer_magnetic_order": "none", "layer_thickness_between_outermost_nuclei_Å": 3.22, "layer_strain_when_freed_percent": -0.2, "layer_spacing_in_the_crystal_Å": 6.3, "shortest_contact_between_layers_Å": 3.76}, "structure": {"free_layer": {"layer_group_in_its_standard_setting": "p-3m1", "cell": {"a": 7.688, "b": 7.688, "gamma": 120.0}, "columns": ["element", "x", "y", "height_Å"], "atoms": [["Sn", 0.0, 0.5, 0.0], ["Sn", 0.5, 0.0, 0.0], ["Sn", 0.5, 0.5, 0.0], ["Te", 0.0, 0.0, 0.0], ["Se", 0.1719, 0.3437, -1.61], ["Se", 0.1719, 0.8281, -1.61], ["Se", 0.6563, 0.8281, -1.61], ["Se", 0.6667, 0.3333, -1.564], ["Se", 0.3333, 0.6667, 1.564], ["Se", 0.3437, 0.1719, 1.61], ["Se", 0.8281, 0.1719, 1.61], ["Se", 0.8281, 0.6563, 1.61]], "relaxed_in": "r²SCAN+rVV10"}, "bulk_crystal": {"cell": {"a": 7.705, "c": 18.905}, "sites": [["Sn", "9d", 0.5, 0, 0.5], ["Te", "3b", 0, 0, 0.5], ["Se", "6c", 0, 0, 0.2492], ["Se", "18h", 0.1618, 0.8382, 0.0815]], "relaxed_in": "r²SCAN+rVV10", "starting_structure": "a calculated one from the Alexandria database"}}, "ground_state": {"method": "r²SCAN+rVV10", "program": "dft", "energy_above_hull_meV_per_atom": 14, "magnetic_order": "none"}, "notes_on_the_results": {"notes": ["By an estimate from runs of rigid layers, the crystal would gain 1.0 meV/Å² by sliding its layers to another stacking.", "Where the edges lie is less sure than the gap, since other valleys may come close.", "In HSE06, by the DFT code, at the same positions and without spin–orbit coupling, the layer's gap is 0.88 eV, indirect by 0.65 eV. The crystal's gap in HSE06 is 0.30 eV.", "In the DFT code's r²SCAN+rVV10, the layer's gap is 0.57 eV with spin–orbit coupling and 0.57 eV without.", "The remaining notes are on the crystal's structure and ground state.", "The crystal's relaxation began in space group C2/m with 12 atoms in the primitive cell, and ended within 0.03 Å of the higher symmetry of space group R-3m.", "The ground state's bands, in r²SCAN+rVV10, touch or overlap only slightly, and that functional can close a real gap."]}, "run_times": {"this_property": ["r²SCAN+rVV10 single point, 9 runs (12 atoms): from 14 s (64 k-points, cell with vacuum) to 72 s (704 k-points) on 16 vCPUs (AMD EPYC), summing to 7.8 min.", "r²SCAN+rVV10 single point, 2 runs (12 atoms, cell with vacuum): 15 s (16 k-points) and 19 s (36 k-points) on 4 vCPUs (AMD EPYC).", "r²SCAN+rVV10 relaxation in a fixed cell, 3 runs (12 atoms, 64 k-points, cell with vacuum): from 14 s (4 steps) to 21 s (5 steps) on 16 vCPUs (AMD EPYC), summing to 51 s.", "r²SCAN+rVV10 single point with band energies, 6 runs (12 atoms, 16 k-points, cell with vacuum): from 18 s (bands at 36 k-points) to 31 s (bands at 47 k-points) on 16 vCPUs (AMD EPYC), summing to 2.5 min.", "HSE06 single point with band energies (12 atoms, 18 k-points, bands at 2 k-points, cell with vacuum): 41 s on 32 vCPUs (AMD EPYC).", "HSE06 single point with band energies (12 atoms, 48 k-points, bands at 2 k-points): 45 s on 16 vCPUs (AMD EPYC).", "r²SCAN+rVV10+SOC single point with band energies (12 atoms, 36 k-points, bands at 9 k-points, cell with vacuum): 29 s on 16 vCPUs (AMD EPYC).", "Together these used 3.7 vCPU-hours."]}}